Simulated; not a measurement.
{"formula": "KLuW2O8", "space_group": "C2/c", "property": "the optical frequencies, with the atoms that move in each", "method": {"name": "lattice dynamics at Γ, starting from the crystal as relaxed in vdW-DF2", "program": "VASP 6.6.1", "run_in": "vdW-DF2", "as_run": ["VASP calculated the vibrations at Γ from displacements in vdW-DF2, for the relaxed crystal."], "in_general": "The harmonic frequencies at the zone centre of the primitive cell are calculated in the ground state's own method and magnetic order, for a metal or an insulator. They leave out the longitudinal shift, anharmonicity and the rest of the zone, so they can't show that a crystal is stable. Against 15 or more crystals' measurements, r²SCAN's and HSE06's highest frequency was typically 2 or 3% off, more if soft. Our DFT code gives the force constants, or VASP the forces on displaced atoms, from which our own scripts take them. The scripts impose the crystal's symmetry and the acoustic sum rule, and find the modes."}, "notes": ["VASP calculated the vibrations at Γ from displacements in vdW-DF2, for the relaxed crystal."], "values": {"lowest_optical_vibration_at_Γ_in_cm⁻¹": 55, "highest_vibration_at_Γ_without_the_longitudinal_shift_in_cm⁻¹": 875}, "structure": {"cell": {"a": 11.003, "b": 10.445, "c": 7.714, "beta": 131.35}, "sites": [["K", "4e", 0, 0.2029, 0.25], ["Lu", "4e", 0, 0.7745, 0.25], ["W", "8f", 0.1979, 0.4974, 0.2361], ["O", "8f", 0.0204, 0.3906, 0.9634], ["O", "8f", 0.1291, 0.0887, 0.6906], ["O", "8f", 0.1927, 0.4219, 0.4436], ["O", "8f", 0.2157, 0.1539, 0.1178]], "relaxed_in": "vdW-DF2", "starting_structure": "a measured one from the Crystallography Open Database"}, "notes_on_the_results": {"notes": ["Optical vibrations at Γ in cm⁻¹, each with the element that has the largest share of its kinetic energy: 55 (55% Lu), 83 (80% W), 90 (48% Lu), 95 (46% W), 97 (52% W), 103 (60% W), 104 (57% Lu), 105 (84% K), 106 (59% Lu), 113 (53% W), 121 (46% K), 126 (76% K), 133 (57% W), 136 (71% K), 148 (73% O), 148 (60% K), 150 (71% K), 154 (88% O), 158 (64% W), 167 (66% O), 174 (43% W), 182 (47% O), 202 (92% O), 203 (53% O), 207 (42% W), 220 (84% O), 222 (94% O), 239 (66% O), 255 (85% O), 266 (78% O), 270 (91% O), 274 (98% O), 274 (99% O), 278 (91% O), 287 (96% O), 300 (89% O), 306 (95% O), 326 (93% O), 326 (95% O), 334 (86% O), 346 (88% O), 346 (93% O), 355 (94% O), 374 (92% O), 384 (89% O), 393 (96% O), 398 (96% O), 407 (98% O), 412 (97% O), 424 (99% O), 428 (89% O), 484 (100% O), 486 (100% O), 554 (92% O), 571 (92% O), 622 (98% O), 629 (98% O), 692 (95% O), 709 (93% O), 717 (95% O), 728 (93% O), 731 (92% O), 733 (92% O), 758 (91% O), 787 (93% O), 823 (99% O), 855 (97% O), 859 (98% O), 875 (97% O). In a polar crystal these are the transverse frequencies.", "Each element's frequency in cm⁻¹, if one of its atoms moved in every primitive cell, all in step, with the other atoms held, as a root mean square over sites and directions: K 129, Lu 130, W 253 and O 489. The root mean square of all the frequencies at Γ, with the three acoustic ones as zero, is 415 cm⁻¹."]}, "run_times": {"this_calculation": ["VASP, vdW-DF2 forces in one displaced cell for Γ phonons, 36 runs (24 atoms, 3×3×3 k-mesh): 4.5 to 11 min each on 16 vCPUs, summing to 3.9 h."]}}